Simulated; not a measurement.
{"formula": "CaPdGa2Si", "space_group": "Cmcm", "property": "optical response and colour of a metal", "method": {"name": "r²SCAN", "program": "dft", "known_error": "In our tests on 21 metals, its reflectance near 633 nm missed the measured one by 4 percentage points in the median, but by 19 to 28 in copper, TiN and AuAl₂, and in an earlier test by 38 in VN."}, "notes": ["The spectrum is that of independent particles, without local fields or spin–orbit coupling. The free electrons' damping isn't calculated, but taken as 0.1 eV. The transitions between bands are smeared by 0.1 eV, and their lifetimes, which would smooth peaks and dips, are left out.", "A reflectance is a flat surface's at normal incidence, and the colour is that of its mirror reflection in daylight. They and ε are means over polarisations. The film is free-standing and has that mean ε, and the sunlight is AM1.5G. The sphere is far smaller than the wavelength, and a value for a range is a mean over photon energy.", "The lowest plasmon is taken as the first energy at which ε₁ rises through zero with an ε₂ under 2, or under 5 if that zero is sharp. The strongest peak of energy loss can lie far higher. Over 8 eV ε₁ often grazes zero, so the plasmon can be many eV wide, and another zero could have counted. Its energy hasn't been tested against measurement."], "values": {"unscreened_plasma_energy_of_free_electrons_eV": 4.72, "least_unscreened_plasma_energy_over_polarisations_eV": 4.53, "polarisation_of_plasmon_and_onset": "none, as they are those of the mean ε", "lowest_plasmon_eV": 14.15, "interband_onset_eV": null, "reflectance_percent": {"450 nm": 50, "550 nm": 50, "633 nm": 54, "650 nm": 55}, "permittivity_at_633_nm": {"ε1": -1.1, "ε2": 19}, "interband_ε2": {"0.5 eV": 23, "0.75 eV": 37, "1 eV": 39, "1.25 eV": 26, "1.5 eV": 22, "2 eV": 18, "3 eV": 15, "5 eV": 6.7}, "plasmonic_quality_−ε1/ε2_at_633_nm": 0.06, "colour_CIELAB": {"L*": 77, "a*": 1, "b*": 0, "C*": 1}, "sunlight_absorbed_by_an_opaque_piece_percent": 42, "daylight_through_a_10_nm_film_percent": 25, "width_of_hyperbolic_range_eV": 0.0, "absorption_of_a_small_sphere_in_water_um2_per_um3": {"400 to 700 nm": 15, "700 to 1350 nm": 5.7}, "mean_interband_ε2_from_800_to_2500_nm": 31}, "structure": {"cell": {"a": 6.37, "b": 10.147, "c": 5.713}, "sites": [["Ca", "4c", 0, 0.2336, 0.25], ["Pd", "4c", 0, 0.8909, 0.25], ["Ga", "8e", 0.2799, 0, 0], ["Si", "4c", 0, 0.6568, 0.25]], "relaxed_in": "r²SCAN", "starting_structure": "a calculated one, made by putting other elements into a structure from the Materials Project or the Crystallography Open Database and relaxing it with the learned potential PET-OMat"}, "ground_state": {"method": "r²SCAN", "program": "dft", "energy_above_hull_meV_per_atom": 0, "magnetic_order": "none"}, "notes_on_the_results": {"notes": ["The free electrons' plasma energy is 4.72 eV (4.7 along a, 4.9 along b and 4.5 along c). The mean ε₁ first rises through zero at 0.72 eV, but with an ε₂ of 39 that is too damped to count as a plasmon. The lowest zero that is sharp, or has little loss, is the plasmon at 14.15 eV.", "Up to 8 eV, the mean ε₂ of the transitions between bands has a local peak of 47 at 0.9 eV. It is already over 1 at 0.3 eV, the lowest energy that is looked at, so no onset is given. A clear window, in which it stays under 1 just above the plasmon, is looked for only where the plasmon lies under 5 eV.", "At 633 nm, by axis, ε is −0.26 + 19i along a, 2.6 + 18i along b and −5.6 + 18i along c. Depending on the polarisation, it reflects 53% along a, 50% along b and 59% along c, a contrast of 9 points.", "The absorption of a small sphere of it in water has no strong, clear peak between 0.5 and 5 eV, but rises to 78 μm² per μm³ by 5 eV. The sphere's plasmon needs ε₁ near −3.5 and a small ε₂.", "From 2.38 eV to 3.43 eV, ε₁ is negative for one polarisation and positive for another, and that is the widest of several such stretches. But to count as hyperbolic it has to be larger in size than ε₂ in both, and no such range is 0.05 eV wide. Within that stretch it comes nearest at 2.84 eV, where ε is −0.87 + 14i along a, 2.3 + 15i along b and −3.4 + 16i along c."]}, "run_times": {"this_property": ["r²SCAN single point with independent-particle optics (10 atoms, 360 k-points, 180-point k-mesh for the optics, 135 bands, k·p interpolation between the k-points): 95 s on 4 vCPUs (AMD EPYC)."]}}